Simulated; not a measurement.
{"formula": "Sc4FeSe", "space_group": "Pnma", "property": "electric field gradients and quadrupole couplings", "method": {"name": "r²SCAN", "program": "dft", "known_error": "In our tests on 74 crystals, none a known magnet or with a U, 83 quadrupole couplings lay typically 10% from the measured ones, but small ones can be far off, and in four salts with nearly degenerate d orbitals Fe's Mössbauer splittings were mostly 1.6 to 3 times too large."}, "notes": ["The gradients are for atoms at rest. Vzz is the tensor's principal value of largest size. A coupling is the size of eQVzz/h, for the isotope's tabulated quadrupole moment Q (Stone, IAEA, INDC(NDS)-0833, 2021). A site's number counts its element's sites in the structure's order.", "The gradients are those of the magnetic state, whose order, uneven filling of the orbitals or slight distortion can give a site a gradient or an asymmetry that the structure's symmetry forbids. Where it makes a site's atoms differ, the largest is given. An NQR line leaves out the hyperfine field of that order, which would split it.", "The remaining notes are on the crystal's structure and ground state.", "r²SCAN can give a metal moments that are too large, or that the real one lacks, and can choose the wrong order."], "caution": "Some of these results are doubtful; see the notes after them.", "values": {"sites": {"Sc1": {"Vzz_1e21_V_per_m2": 3.06, "asymmetry": 0.4, "Vzz_axis": "towards a neighbouring Se", "isotope": "45Sc", "quadrupole_coupling_size_MHz": 16.3, "highest_NQR_line_MHz": 3.44}, "Sc2": {"Vzz_1e21_V_per_m2": -3.9, "asymmetry": 0.01, "Vzz_axis": "towards a neighbouring Fe", "isotope": "45Sc", "quadrupole_coupling_size_MHz": 20.7, "highest_NQR_line_MHz": 4.44}, "Sc3": {"Vzz_1e21_V_per_m2": 2.65, "asymmetry": 0.71, "Vzz_axis": "at 89° to its shortest bond (to Fe)", "isotope": "45Sc", "quadrupole_coupling_size_MHz": 14.1, "highest_NQR_line_MHz": 2.86}, "Sc4": {"Vzz_1e21_V_per_m2": 4.17, "asymmetry": 0.69, "Vzz_axis": "at 61° to its shortest bond (to Fe)", "isotope": "45Sc", "quadrupole_coupling_size_MHz": 22.2, "highest_NQR_line_MHz": 4.52}, "Fe": {"Vzz_1e21_V_per_m2": -2.89, "asymmetry": 0.92}, "Se": {"Vzz_1e21_V_per_m2": -1.58, "asymmetry": 0.91}}}, "structure": {"cell": {"a": 7.134, "b": 3.903, "c": 17.567}, "sites": [["Sc", "4c", 0.0055, 0.25, 0.0677], ["Sc", "4c", 0.0636, 0.25, 0.7862], ["Sc", "4c", 0.1115, 0.25, 0.3538], ["Sc", "4c", 0.1427, 0.25, 0.5408], ["Fe", "4c", 0.2486, 0.25, 0.9366], ["Se", "4c", 0.2358, 0.25, 0.1991]], "relaxed_in": "r²SCAN", "starting_structure": "a calculated one from the Alexandria database"}, "ground_state": {"method": "r²SCAN", "program": "dft", "energy_above_hull_meV_per_atom": 74, "magnetic_order": "antiferromagnetic"}, "notes_on_the_results": {"notes": ["At Fe and Se, a coarser mesh of k-points may change the gradient by up to a quarter, or by 0.04 × 10²¹ V/m² where it is small.", "Where the asymmetry is near 1, Vzz's sign and axis say little."]}, "run_times": {"this_property": ["r²SCAN single point with electric field gradients, 2 runs (24 atoms, spin-polarised): 5.3 min (180 k-points) and 7.3 min (390 k-points) on 16 vCPUs (Intel Xeon)."]}}